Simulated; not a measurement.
{"material": "amorphous SiO₂/largely crystalline HfO₂ with an oxide layer of V, at 10.9×10¹⁴ cations/cm²", "family": "thinner and thicker dipole layers between amorphous silica and largely crystalline hafnia", "design": {"dopant": "V", "codopant": null, "share": 50, "cations": 12}, "added_cations_1e14_per_cm2": {"V": 10.88}, "method": "Learned potentials made this structure. NEP89 quenched the two films, and PET-MAD relaxed them, and then, with every mass set to 25 u, melted the middle of the stack at 5000 K, held it at 3200 K for 4.5 ps, cooled it to 1400 K in 9 ps and then to 100 K, and relaxed it. r²SCAN at 500 eV (PAW, Γ point, dipole correction) then relaxed it for up to 12 steps, towards 0.12 eV/Å. Atoms tagged 0 stayed where the potentials put them, and those tagged 2 moved as one body. The undoped stacks' and crystalline oxides' values were calculated beforehand in the DFT code, with the same PAW files. A threshold shift is the vacuum step of a blank, which is the same stack with a layer of HfO₂, less this stack's. Each film's order is measured by the strongest Bragg peak of its outermost 12 cations, which is 1 in a perfect crystal. With only that many atoms, even a glass has a sizeable peak by chance. They are mostly atoms that are held during the melt, so either film can be less ordered nearer the layer. A cell counts only if a chain of bonds to oxygen joins the silica to the hafnia. By our own rule, a bond is within 1.25 times the sum of two covalent radii, or 3.1 Å for Ag, Cd, Hg, Tl, Pb, Bi and Po. This test wasn't applied to the blank's cells, or to those of the check against measurements. The blank's layer has as many cations as this one. What HSE06 adds to the blank is taken from a blank with eight.", "check_against_measurements": "At this dose the method failed its check. With La, Al and Y, mean shifts from the blank were 0.37 V off, where predicting no shift gives 0.29, though the three came out in the measured order. From the stack with no layer, which wasn't the check's zero, they were 0.20 V off. The measured values were interpolated or scaled from other doses, and the other elements and quantities are unchecked at this one. No measured shift was compared for V.", "limits": "There is no silicon channel, gate metal or fixed charge, and the layer was put at the interface by hand. The potentials have no explicit long-range electrostatics. PET-MAD's energies favour large dipoles more than r²SCAN's do, so it probably exaggerates differences between layers. The slab's free faces can set its gap. The melt's height is fixed by an assumed volume for each oxide, which the added thickness mostly repeats.", "zero_of_the_shifts": "The blank only adds HfO₂ to HfO₂, which should shift nothing, yet its vacuum step lies 0.41 ± 0.05 V from that of the stack with no layer, for an unknown cause. So the zero of these shifts is unsure by about that much, and those from the blank were mostly more negative than the measured ones.", "threshold_shift_of_all_cells_V": {"mean": -0.652, "standard_error": 0.079, "cells": 111, "mean_from_the_stack_with_no_layer": -0.259}, "r2SCAN": {"vacuum_step_hafnia_less_silica_eV": -0.078, "slab_gap_eV": 1.147, "highest_filled_state_shares": {"O": 0.96, "Si": 0.0, "Hf": 0.04, "V": 0.0}, "lowest_empty_state_shares": {"O": 0.25, "Si": 0.01, "Hf": 0.01, "V": 0.73}, "threshold_shift_V": -1.359, "largest_force_left_eV_per_angstrom": 0.137, "dopants": {"V": {"effective_coordination_number": 3.78, "oxygen_bond_angstrom": 1.713, "share_of_its_oxygens_on_Si": 0.14, "share_of_its_oxygens_on_Hf": 0.6}}, "strongest_Bragg_peak_of_the_outermost": {"Hf": 1.0, "Si": 0.53}, "fewest_bonds_to_cut_to_part_the_films": 5, "Si_O_Si_bridges": 43, "oxygens_on_one_Si": 10, "O_O_bonds": 0}, "structure_from_the_learned_potentials": {"cell_angstrom": [10.5, 10.5, 32.0], "elements": "O O O O Si O Si O O O O O Si O O Si Si Si O Si Si O O O Si O Si O O Si O O O Si O O O O O Si Si O O Si O O O O O Si Si O O O O O O Si Si O Si O O O Si Si O O Si O O Si O Hf Hf O O O O O O O O O O O O Hf O O Hf Hf O O O Hf Hf O O Hf O Hf Hf O Hf Hf Hf Hf O O Hf O Hf O O O O O O O O O O Hf O O O O Hf Hf Hf Hf O O O O Hf O Hf O O Hf O O O O O V O V O O O O O O O V O O O O V O V O O O O O O O O O O O V O V V V V O V V O", "tags": "010011110010000101000110111100010010000011101100100010111111000110101101212112222211122112221222111211121121112222121111211121222112122222212111111111111111111111111111111111111111111111", "positions_angstrom": [[7.958, 3.794, 7.796], [6.252, 8.611, 10.157], [5.118, 6.359, 5.496], [9.864, 5.05, 6.245], [2.971, 9.519, 9.786], [0.321, 2.978, 9.471], [2.996, 3.795, 11.48], [6.679, 0.382, 11.459], [9.252, 0.925, 7.947], [0.346, 1.408, 5.814], [6.515, 5.677, 11.691], [6.62, 9.999, 7.81], [1.799, 3.466, 8.758], [5.679, 4.941, 7.585], [5.818, 0.955, 5.637], [5.338, 1.704, 16.43], [1.825, 1.175, 6.492], [6.462, 9.278, 11.618], [1.164, 7.209, 6.703], [4.845, 2.131, 6.188], [5.746, 4.946, 5.952], [6.214, 3.777, 9.836], [6.868, 2.992, 12.127], [1.703, 10.051, 6.497], [2.178, 0.862, 12.04], [5.187, 9.154, 12.575], [7.769, 6.643, 12.037], [0.747, 6.536, 14.372], [5.318, 7.782, 7.825], [0.31, 5.913, 7.277], [3.46, 8.271, 6.151], [2.619, 2.382, 12.157], [8.858, 8.914, 8.976], [5.643, 9.071, 8.759], [3.167, 8.492, 11.062], [2.117, 8.838, 8.576], [7.311, 4.863, 5.487], [4.976, 3.59, 5.436], [1.847, 2.175, 7.78], [2.095, 8.552, 6.978], [9.435, 7.426, 9.572], [0.174, 8.733, 19.864], [8.54, 1.965, 10.322], [9.296, 1.217, 6.318], [8.667, 6.543, 10.679], [2.929, 3.714, 9.844], [4.357, 10.012, 9.077], [9.771, 6.56, 8.302], [8.328, 6.116, 13.475], [6.4, 3.652, 8.269], [5.002, 7.804, 6.226], [8.697, 2.614, 5.742], [0.164, 8.196, 10.376], [8.28, 0.032, 5.768], [0.153, 0.411, 9.812], [9.057, 9.996, 11.499], [4.51, 4.133, 11.862], [9.81, 1.715, 9.32], [7.665, 1.662, 11.668], [3.254, 7.942, 13.814], [6.719, 10.214, 6.172], [3.318, 1.574, 5.914], [5.481, 2.404, 7.698], [2.951, 10.342, 13.017], [9.84, 9.592, 10.139], [8.514, 4.124, 6.299], [2.461, 0.379, 10.521], [6.064, 8.851, 5.548], [6.048, 4.171, 11.386], [7.454, 8.208, 12.314], [1.253, 4.799, 8.009], [3.623, 8.931, 12.572], [6.38, 2.402, 24.741], [4.184, 9.371, 22.306], [7.845, 2.4, 26.133], [4.808, 10.278, 20.338], [5.082, 7.592, 22.957], [1.127, 5.903, 24.744], [1.127, 9.407, 24.74], [1.13, 2.406, 24.75], [9.103, 9.416, 24.543], [3.891, 7.656, 26.5], [7.489, 4.733, 19.351], [10.235, 5.832, 20.799], [5.029, 0.796, 22.863], [6.697, 4.148, 26.563], [3.854, 9.417, 24.544], [8.268, 0.185, 16.467], [10.494, 4.303, 22.943], [3.889, 4.154, 26.51], [5.267, 7.651, 25.034], [7.85, 5.899, 26.132], [6.488, 7.507, 15.186], [1.452, 7.655, 26.553], [9.105, 2.403, 24.551], [5.261, 0.653, 25.033], [4.622, 4.263, 15.616], [2.26, 5.345, 21.475], [9.112, 7.634, 15.583], [0.011, 0.656, 25.035], [0.286, 1.175, 22.842], [8.565, 8.961, 19.385], [9.569, 1.66, 21.316], [6.702, 7.65, 26.559], [5.075, 9.663, 18.497], [2.31, 1.598, 23.0], [7.85, 9.404, 26.13], [4.555, 3.287, 18.866], [7.707, 2.399, 21.856], [0.695, 0.697, 20.303], [2.599, 5.903, 26.13], [6.377, 9.402, 24.744], [2.598, 2.404, 26.138], [9.137, 4.154, 26.507], [2.541, 3.4, 19.044], [1.445, 0.653, 26.562], [4.626, 4.667, 20.266], [4.083, 4.987, 17.511], [5.236, 4.275, 22.824], [8.826, 7.059, 18.567], [9.136, 0.652, 26.508], [3.068, 7.774, 21.494], [5.794, 2.394, 20.174], [4.17, 5.903, 22.182], [6.694, 0.653, 26.559], [6.522, 8.362, 19.744], [3.887, 0.656, 26.506], [1.449, 4.157, 26.564], [0.014, 7.656, 25.031], [6.56, 4.15, 21.238], [6.413, 0.853, 21.373], [0.013, 4.152, 25.039], [0.706, 1.583, 17.887], [9.104, 5.905, 24.547], [9.141, 7.657, 26.5], [3.857, 5.9, 24.547], [2.598, 9.407, 26.128], [3.854, 2.408, 24.552], [5.262, 4.149, 25.038], [7.762, 5.496, 16.673], [6.378, 5.898, 24.748], [1.129, 7.33, 20.989], [2.031, 6.485, 19.087], [4.378, 7.717, 18.435], [7.065, 9.846, 17.957], [5.746, 3.18, 17.128], [2.343, 9.88, 18.579], [1.968, 3.804, 20.614], [0.155, 7.29, 22.779], [10.445, 8.029, 14.721], [6.386, 9.395, 22.083], [2.913, 2.738, 21.562], [2.494, 10.348, 22.355], [10.204, 8.664, 13.166], [9.635, 9.988, 17.933], [0.536, 3.807, 14.174], [1.251, 9.034, 15.546], [6.748, 7.832, 21.375], [8.83, 2.058, 16.675], [0.428, 3.226, 20.706], [9.95, 4.406, 17.938], [8.328, 0.103, 20.711], [1.496, 5.002, 13.814], [6.024, 6.231, 21.252], [9.687, 0.008, 13.107], [9.357, 10.252, 14.829], [8.392, 7.808, 21.297], [4.34, 2.328, 15.305], [9.03, 2.237, 19.319], [8.554, 1.346, 13.012], [4.654, 1.074, 17.788], [6.504, 0.826, 15.797], [8.083, 5.092, 22.197], [2.729, 6.999, 16.449], [2.963, 4.822, 14.702], [1.976, 4.9, 12.081], [8.515, 5.447, 18.222], [0.65, 0.767, 12.645], [2.879, 8.435, 15.483], [3.295, 6.512, 18.034], [9.656, 5.663, 22.421], [7.381, 6.21, 15.033], [3.981, 9.356, 16.251], [0.814, 10.351, 18.883], [9.861, 2.607, 17.944], [6.154, 4.99, 14.666]]}, "structure_after_r2SCAN": {"cell_angstrom": [10.5, 10.5, 32.0], "elements": "O O O O Si O Si O O O O O Si O O Si Si Si O Si Si O O O Si O Si O O Si O O O Si O O O O O Si Si O O Si O O O O O Si Si O O O O O O Si Si O Si O O O Si Si O O Si O O Si O Hf Hf O O O O O O O O O O O O Hf O O Hf Hf O O O Hf Hf O O Hf O Hf Hf O Hf Hf Hf Hf O O Hf O Hf O O O O O O O O O O Hf O O O O Hf Hf Hf Hf O O O O Hf O Hf O O Hf O O O O O V O V O O O O O O O V O O O O V O V O O O O O O O O O O O V O V V V V O V V O", "tags": "010011110010000101000110111100010010000011101100100010111111000110101101212112222211122112221222111211121121112222121111211121222112122222212111111111111111111111111111111111111111111111", "positions_angstrom": [[7.958, 3.794, 7.796], [6.287, 8.615, 10.152], [5.118, 6.359, 5.496], [9.864, 5.05, 6.245], [2.991, 9.471, 9.776], [0.318, 2.972, 9.464], [3.082, 3.704, 11.502], [6.764, 0.313, 11.539], [9.252, 0.925, 7.947], [0.346, 1.408, 5.814], [6.609, 5.629, 11.716], [6.62, 9.999, 7.81], [1.799, 3.466, 8.758], [5.679, 4.941, 7.585], [5.818, 0.955, 5.637], [5.848, 1.054, 16.29], [1.825, 1.175, 6.492], [6.522, 9.21, 11.645], [1.164, 7.209, 6.703], [4.845, 2.131, 6.188], [5.746, 4.946, 5.952], [6.24, 3.771, 9.832], [6.856, 2.925, 12.108], [1.703, 10.051, 6.497], [2.322, 0.787, 12.047], [5.221, 9.072, 12.563], [7.865, 6.584, 12.056], [0.849, 6.272, 14.468], [5.318, 7.782, 7.825], [0.31, 5.913, 7.277], [3.46, 8.271, 6.151], [3.004, 2.226, 12.149], [8.858, 8.914, 8.976], [5.643, 9.071, 8.759], [3.236, 8.392, 10.985], [2.117, 8.838, 8.576], [7.311, 4.863, 5.487], [4.976, 3.59, 5.436], [1.847, 2.175, 7.78], [2.095, 8.552, 6.978], [9.456, 7.434, 9.565], [0.844, 8.041, 19.826], [8.54, 1.926, 10.307], [9.296, 1.217, 6.318], [8.736, 6.527, 10.686], [2.912, 3.682, 9.87], [4.357, 10.012, 9.077], [9.771, 6.56, 8.302], [8.476, 5.988, 13.45], [6.4, 3.652, 8.269], [5.002, 7.804, 6.226], [8.697, 2.614, 5.742], [0.206, 8.186, 10.335], [8.28, 0.032, 5.768], [0.165, 0.393, 9.789], [9.166, 9.907, 11.581], [4.553, 4.22, 11.829], [9.82, 1.697, 9.318], [7.715, 1.622, 11.679], [3.318, 7.659, 13.641], [6.719, 10.214, 6.172], [3.318, 1.574, 5.914], [5.481, 2.404, 7.698], [2.94, 10.148, 12.994], [9.858, 9.581, 10.162], [8.514, 4.124, 6.299], [2.467, 0.304, 10.518], [6.064, 8.851, 5.548], [6.094, 4.149, 11.384], [7.501, 8.129, 12.353], [1.253, 4.799, 8.009], [3.667, 8.778, 12.511], [7.2, 1.67, 24.67], [4.933, 8.632, 22.279], [8.664, 1.667, 26.062], [5.481, 9.607, 20.317], [5.914, 6.849, 22.869], [1.947, 5.17, 24.673], [1.947, 8.674, 24.67], [1.95, 1.673, 24.679], [9.922, 8.683, 24.472], [4.711, 6.924, 26.429], [7.989, 4.065, 19.071], [11.019, 5.163, 20.743], [5.725, 0.101, 22.801], [7.517, 3.416, 26.492], [4.674, 8.684, 24.473], [8.76, -0.567, 16.512], [11.266, 3.578, 22.861], [4.709, 3.422, 26.439], [6.087, 6.918, 24.963], [8.669, 5.167, 26.061], [6.73, 6.963, 15.403], [2.272, 6.923, 26.482], [9.925, 1.671, 24.48], [6.081, -0.08, 24.962], [4.813, 3.565, 15.494], [3.023, 4.64, 21.389], [9.359, 8.057, 15.58], [0.831, -0.077, 24.964], [1.115, 0.443, 22.789], [9.242, 8.27, 19.43], [10.312, 0.999, 21.393], [7.522, 6.918, 26.488], [5.635, 9.09, 18.494], [3.174, 0.847, 22.951], [8.669, 8.672, 26.058], [5.325, 2.641, 18.783], [8.399, 1.68, 21.882], [1.36, 0.024, 20.235], [3.419, 5.17, 26.058], [7.196, 8.669, 24.673], [3.418, 1.671, 26.067], [9.957, 3.422, 26.436], [3.335, 2.637, 18.961], [2.265, -0.08, 26.491], [5.33, 3.966, 20.22], [4.572, 4.433, 17.351], [6.027, 3.535, 22.745], [9.408, 6.364, 18.471], [9.956, -0.08, 26.437], [3.852, 7.032, 21.443], [6.551, 1.69, 20.065], [4.934, 5.171, 22.106], [7.514, -0.08, 26.488], [7.211, 7.613, 19.756], [4.707, -0.077, 26.435], [2.268, 3.424, 26.494], [0.834, 6.923, 24.96], [7.305, 3.424, 21.181], [7.14, 0.17, 21.328], [0.833, 3.42, 24.968], [1.219, 0.946, 17.847], [9.924, 5.173, 24.476], [9.961, 6.924, 26.429], [4.676, 5.168, 24.476], [3.418, 8.675, 26.057], [4.674, 1.675, 24.481], [6.081, 3.416, 24.967], [8.341, 4.977, 16.347], [7.198, 5.166, 24.677], [1.878, 6.651, 20.952], [2.728, 5.897, 18.993], [5.027, 7.148, 18.213], [7.622, 9.249, 18.054], [6.215, 2.591, 16.876], [2.975, 9.238, 18.47], [2.791, 3.079, 20.553], [0.941, 6.584, 22.724], [10.761, 7.912, 14.664], [7.086, 8.712, 22.021], [3.726, 2.031, 21.535], [3.252, 9.614, 22.231], [10.633, 8.709, 13.209], [10.235, 9.319, 17.957], [0.516, 3.571, 14.262], [1.578, 8.731, 15.574], [7.457, 7.102, 21.375], [9.192, 1.34, 16.946], [1.261, 2.514, 20.692], [10.447, 3.781, 17.788], [9.07, -0.572, 20.714], [1.579, 4.688, 13.965], [6.79, 5.478, 21.186], [9.884, 0.136, 13.104], [9.832, 10.49, 14.755], [9.114, 7.114, 21.315], [4.776, 1.604, 15.182], [9.727, 1.74, 19.495], [8.681, 1.408, 12.98], [5.258, 0.472, 17.722], [7.026, 0.124, 15.747], [8.88, 4.348, 22.047], [3.168, 6.559, 16.324], [3.053, 4.222, 14.762], [1.973, 4.645, 12.211], [9.029, 4.808, 17.987], [0.788, 0.958, 12.549], [3.178, 8.029, 15.38], [3.879, 5.988, 17.833], [10.433, 4.946, 22.362], [7.504, 5.658, 14.952], [4.338, 8.975, 15.927], [1.428, 9.672, 18.833], [10.381, 1.961, 17.994], [6.24, 4.512, 14.548]]}, "notes_on_the_results": {"note": "This is one small cell. Its step scatters from cell to cell by 0.6 to 1.2 V, depending on the layer, so only the mean of many is a prediction. A state's shares are as the DFT code divides it among the atoms, and another division would give other shares. In 27 of the 111 cells in the mean, cutting 3 bonds or fewer would part the two films. The other 84 have a mean shift of −0.61 ± 0.08 V."}, "run_times": ["melt and quench of 2 cells with the learned potential PET-MAD, 64 runs (186 atoms): 2,496 to 8,073 s each on 4 vCPUs (AMD EPYC, Intel Xeon).", "r²SCAN relaxation, 127 runs (186 atoms): 136 to 1,476 s each on 16 vCPUs (AMD EPYC, Intel Xeon).", "HSE06 single point, 4 runs (186 atoms): 783 to 1,793 s each on 16 vCPUs (AMD EPYC, Intel Xeon)."]}